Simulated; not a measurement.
{"formula": "K5SiP3", "space_group": "Pnma", "property": "electric field gradients and quadrupole couplings", "method": {"name": "r²SCAN+rVV10", "program": "dft", "known_error": "In our tests on 74 crystals, 83 quadrupole couplings of various elements lay typically 10% from the measured ones, and within 25% four times in five, though small ones can be far off."}, "notes": ["The gradients are for atoms at rest. Vzz is the tensor's principal value of largest size. A coupling is the size of eQVzz/h, for the isotope's tabulated quadrupole moment Q (Stone, IAEA, INDC(NDS)-0833, 2021). A site's number counts its element's sites in the structure's order."], "caution": "Some of these results are doubtful; see the notes after them.", "values": {"sites": {"K1": {"Vzz_1e21_V_per_m2": 0.3, "asymmetry": 0.52, "Vzz_axis": "at 57° to its shortest bond (to P)", "isotope": "39K", "quadrupole_coupling_size_MHz": 0.436, "highest_NQR_line_MHz": 0.228}, "K2": {"Vzz_1e21_V_per_m2": -1.48, "asymmetry": 0.94, "Vzz_axis": "along b", "isotope": "39K", "quadrupole_coupling_size_MHz": 2.16, "highest_NQR_line_MHz": 1.23}, "K3": {"Vzz_1e21_V_per_m2": -1.88, "asymmetry": 0.82, "Vzz_axis": "at 39° to its shortest bond (to P)", "isotope": "39K", "quadrupole_coupling_size_MHz": 2.73, "highest_NQR_line_MHz": 1.51}, "K4": {"Vzz_1e21_V_per_m2": 1.71, "asymmetry": 0.59, "Vzz_axis": "at 54° to its shortest bond (to P)", "isotope": "39K", "quadrupole_coupling_size_MHz": 2.49, "highest_NQR_line_MHz": 1.32}, "K5": {"Vzz_1e21_V_per_m2": 2.3, "asymmetry": 0.1, "Vzz_axis": "at 61° to its shortest bond (to P)", "isotope": "39K", "quadrupole_coupling_size_MHz": 3.35, "highest_NQR_line_MHz": 1.68}, "Si": {"Vzz_1e21_V_per_m2": 6.13, "asymmetry": 0.04}, "P1": {"Vzz_1e21_V_per_m2": -6.32, "asymmetry": 0.52}, "P2": {"Vzz_1e21_V_per_m2": -6.14, "asymmetry": 0.54}, "P3": {"Vzz_1e21_V_per_m2": -6.51, "asymmetry": 0.7}}}, "structure": {"cell": {"a": 14.647, "b": 5.131, "c": 14.133}, "sites": [["K", "4c", 0.0264, 0.25, 0.1273], ["K", "4c", 0.0686, 0.25, 0.4226], ["K", "4c", 0.0866, 0.25, 0.6774], ["K", "4c", 0.2723, 0.25, 0.2661], ["K", "4c", 0.3092, 0.25, 0.551], ["Si", "4c", 0.2789, 0.25, 0.9113], ["P", "4c", 0.1293, 0.25, 0.9043], ["P", "4c", 0.3454, 0.25, 0.0494], ["P", "4c", 0.3635, 0.25, 0.7828]], "relaxed_in": "r²SCAN+rVV10", "starting_structure": "a guess, made by putting other elements into another crystal's structure, and relaxing or resizing it with learned potentials"}, "ground_state": {"method": "r²SCAN+rVV10", "program": "dft", "energy_above_hull_meV_per_atom": 0, "magnetic_order": "none"}, "notes_on_the_results": {"notes": ["Where the asymmetry is near 1, Vzz's sign and axis say little.", "The remaining notes are on the crystal's structure and ground state.", "At its size, the gap in r²SCAN+rVV10 is typically 20 to 40% too narrow, by our tests, and can be under half the real one."]}, "run_times": {"this_property": ["r²SCAN+rVV10 single point with electric field gradients (36 atoms, 40 k-points): 36 s on 16 vCPUs (Intel Xeon)."]}}